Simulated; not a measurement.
{"formula": "K3Ni(CO3)(PO4)", "space_group": "Pmmn", "property": "magnetic ground state among collinear orders", "method": {"name": "r²SCAN+U (U = 2.4 eV on Ni)", "program": "dft", "known_error": "On oxides and halides with a U in our tests, it told rightly whether a magnet has a net moment or is an antiferromagnet in 158 of 184, missed measured ordered moments by 0.3 μB on average, and gave an order to 10 of 11 that really have none. Its competing phases and elements may have used any of our builds. Put on one zero, their energies agreed within 0.13 meV per atom in nine of ten, but about one magnetic run in fifty ended in another state."}, "notes": ["The moments are spins alone, and a site's is that within a sphere whose radius is about 0.4 of its atom's shortest bond.", "A label such as O4 counts that element's sites, in the structure's order.", "In our tests on oxides of divalent Mn or Ni, the gap in r²SCAN with a U was mostly too narrow, by up to 1.8 eV."], "caution": "Some of these results are doubtful; see the notes after them.", "structure": {"origin_choice": 2, "cell": {"a": 5.568, "b": 6.727, "c": 9.433}, "sites": [["K", "2a", 0.25, 0.25, 0.0685], ["K", "4e", 0.25, 0.5107, 0.7011], ["Ni", "2b", 0.25, 0.75, 0.3451], ["C", "2b", 0.25, 0.75, 0.0815], ["P", "2a", 0.25, 0.25, 0.4184], ["O", "2b", 0.25, 0.75, 0.9464], ["O", "4e", 0.25, 0.0645, 0.3217], ["O", "4f", 0.0229, 0.25, 0.5114], ["O", "4f", 0.552, 0.25, 0.8457]], "relaxed_in": "r²SCAN+U (U = 2.4 eV on Ni)", "starting_structure": "a calculated one from the Alexandria database"}, "values": {"magnetic_order": "antiferromagnetic", "kind_of_order_is_decided_in_this_method": true, "net_moment_μB_per_formula_unit": 0.0, "site_moments_μB": {"Ni": [1.72, -1.72], "O4": [0.03, -0.03]}, "list_of_orders": [{"order": "the ground state's order (spins opposed in half of the Ni–Ni pairs at 5.25 Å, all at 5.57 Å, all at 6.73 Å and half at 7.84 Å)", "energy_meV_per_magnetic_atom": -3.9}, {"order": "spins opposed in half of the Ni–Ni pairs at 5.25 Å, none at 5.57 Å, all at 6.73 Å and half at 7.84 Å", "energy_meV_per_magnetic_atom": -3.4}, {"order": "spins opposed in half of the Ni–Ni pairs at 5.25 Å, all at 5.57 Å, none at 6.73 Å and half at 7.84 Å", "energy_meV_per_magnetic_atom": -0.4}, {"order": "parallel spins", "energy_meV_per_magnetic_atom": 0}, {"order": "spins opposed in all of the Ni–Ni pairs at 5.25 Å, none at 5.57 Å, none at 6.73 Å and all at 7.84 Å", "energy_meV_per_magnetic_atom": 0.1}]}, "ground_state": {"method": "r²SCAN+U", "program": "dft", "energy_above_hull_meV_per_atom": 0}, "notes_on_the_results": {"notes": ["By their coarse meshes of k-points, the list's energies can be several meV off.", "Spins are opposed in half of the Ni–Ni pairs at 5.25 Å and in all at 5.57 Å. The spins form alternating (110) layers, 4.3 Å apart.", "This is the lowest state found from eight collinear starts. The list's distances and energies, per Ni, are from rougher runs with fewer k-points, on the structure relaxed from parallel spins. With the full k-points, and relaxed only where that promised a gain, this state lies 3.9 meV per Ni below parallel spins. Relaxing this order promised next to no gain, so its structure is the one to which the parallel start relaxed. The list leaves out further states, from 0.0 up."]}}